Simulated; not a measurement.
{"formula": "Cs2Hg6S7", "space_group": "P4_2nm", "property": "an insulator's quasiparticle gap, as photoemission measures it", "method": {"name": "G₀W₀, starting from the crystal as relaxed in r²SCAN+rVV10", "program": "dft", "settings": {"start": "PBE"}, "as_run": ["G₀W₀ from PBE, by the DFT code, on the structure that r²SCAN+rVV10 relaxed in the DFT code, with the screening's full dependence on frequency and without spin–orbit coupling or phonons."], "by_quantity": ["band gap, least direct gap: G₀W₀ from PBE"], "in_general": "One step of many-body perturbation theory corrects a starting functional's band edges for screened exchange and correlation. Excitons, phonons and spin–orbit coupling, which usually lower absorption edges, are left out. Started from r²SCAN it averaged 0.1 eV above 24 simple solids' measured gaps, and started from HSE06 0.3, scattering by 0.2. From r²SCAN, shallow filled d levels left gaps too narrow, by 1.4 eV in CuCl and 0.5 in ZnO, probably partly because our basis is incomplete. The DFT code calculates the quasiparticle levels. Our own scripts extrapolate them in plane waves and k-points, interpolate the corrections onto the crystal's denser bands, and for heavy atoms may estimate spin–orbit coupling from its effect in r²SCAN.", "caveats": ["One step of GW depends on its start. From PBE it usually leaves gaps too narrow, most with shallow filled d levels, or where it more than doubles PBE's gap."]}, "notes": ["G₀W₀ from PBE, by the DFT code, on the structure that r²SCAN+rVV10 relaxed in the DFT code, with the screening's full dependence on frequency and without spin–orbit coupling or phonons."], "structure": {"cell": {"a": 14.006, "c": 4.173}, "sites": [["Cs", "4c", 0.1694, 0.1694, 0], ["Hg", "4c", 0.4014, 0.4014, 0.1083], ["Hg", "8d", 0.0749, 0.652, 0.0085], ["S", "2a", 0, 0, 0.284], ["S", "4c", 0.3163, 0.3163, 0.5061], ["S", "8d", 0.0205, 0.3062, 0.5077]], "relaxed_in": "r²SCAN+rVV10", "starting_structure": "a measured one from the Crystallography Open Database"}, "values": {"band_gap_by_G₀W₀_from_PBE_in_eV": 1.46, "least_direct_gap_by_G₀W₀_from_PBE_in_eV": 1.46, "excess_of_the_least_direct_gap_over_the_band_gap_by_G₀W₀_from_PBE_in_eV": 0}, "notes_on_the_results": {"notes": ["Band gap by G₀W₀: 1.46 eV, direct, at Γ.", "In PBE, G₀W₀'s two edge states lie 0.72 eV apart. With bare exact exchange in place of PBE's exchange and correlation they would lie 5.9 eV apart, so screening takes back 4.5 eV. The quasiparticles' weights Z are 0.73 at the top and 0.77 at the bottom.", "Convergence: 24 k-points, with the screening and the empty bands cut off at 100 eV, give an unconverged 1.33 eV. Extrapolating the mesh, from 10 and 24 points, changes that by +0.03 eV. Extrapolating the basis, by runs with harder PAW files and cutoffs of up to 260 eV on a coarser mesh, and by a remainder that is fitted to higher cutoffs in small cells, changes it by +0.11 eV. The numerical error is about ±0.06 eV, mostly from the basis.", "Spin–orbit coupling changes r²SCAN's gap by under 0.02 eV."], "on_the_method": {"caveats": ["The numerical error is about ±0.06 eV, mostly from the basis."], "uncertainty_of_the_calculation": {"band gap": "0.06 eV"}}}, "run_times": {"this_calculation": ["G₀W₀@PBE quasiparticle energies with their ground state, 3 runs (30 atoms): from 5.2 min (2 k-points, 2,039 bands, 100 eV screening cutoff) to 14 min (4 k-points, 2,039 bands, 100 eV screening cutoff) on 16 vCPUs, summing to 30 min.", "G₀W₀@PBE quasiparticle energies with their ground state, 4 runs (30 atoms): from 15 min (2 k-points, 4,120 bands, 165 eV screening cutoff) to 1.9 h (24 k-points, 2,039 bands, 100 eV screening cutoff) on 60 vCPUs (AMD EPYC), summing to 3.7 h.", "r²SCAN+rVV10 single point with band energies, 2 runs (30 atoms, 32 k-points): 26 s (bands at 4 k-points) and 31 s (bands at 6 k-points) on 16 vCPUs (Intel Xeon).", "r²SCAN single point (30 atoms, 12 k-points): 19 s on 4 vCPUs (AMD EPYC).", "r²SCAN single point (30 atoms, 81 k-points): 19 s on 16 vCPUs (AMD EPYC).", "r²SCAN single point with band energies (30 atoms, 32 k-points, bands at 45 k-points): 59 s on 16 vCPUs (AMD EPYC).", "r²SCAN single point with band energies, 2 runs (30 atoms, 32 k-points): 23 s (bands at 1 k-point) and 28 s (bands at 3 k-points) on 4 vCPUs (AMD EPYC).", "r²SCAN+SOC single point with band energies (30 atoms, 20 k-points, with a search for the band edges over many further k-points): 2.3 min on 16 vCPUs (AMD EPYC).", "Together these used 231 vCPU-hours."]}}